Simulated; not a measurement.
{"formula": "Sr2Pt3CuSi4", "space_group": "P-4m2", "property": "optical response and colour of a metal", "method": {"name": "r²SCAN", "program": "dft", "known_error": "In our tests on 21 metals, its reflectance near 633 nm missed the measured one by 4 percentage points in the median, but by 19 to 28 in copper, TiN and AuAl₂, and in an earlier test by 38 in VN."}, "notes": ["The spectrum is that of independent particles, without local fields or spin–orbit coupling. The free electrons' damping isn't calculated, but taken as 0.1 eV. The transitions between bands are smeared by 0.1 eV, and their lifetimes, which would smooth peaks and dips, are left out.", "A reflectance is a flat surface's at normal incidence, and the colour is that of its mirror reflection in daylight. They and ε are means over polarisations. The film is free-standing and has that mean ε, and the sunlight is AM1.5G. The sphere is far smaller than the wavelength, and a value for a range is a mean over photon energy.", "The lowest plasmon is taken as the first energy at which ε₁ rises through zero with an ε₂ under 2, or under 5 if that zero is sharp. The strongest peak of energy loss can lie far higher. Over 8 eV ε₁ often grazes zero, so the plasmon can be many eV wide, and another zero could have counted. Its energy hasn't been tested against measurement."], "structure": {"cell": {"a": 4.278, "c": 9.9}, "sites": [["Sr", "2g", 0, 0.5, 0.2504], ["Pt", "1a", 0, 0, 0], ["Pt", "2g", 0, 0.5, 0.6221], ["Cu", "1b", 0.5, 0.5, 0], ["Si", "1c", 0.5, 0.5, 0.5], ["Si", "1d", 0, 0, 0.5], ["Si", "2g", 0, 0.5, 0.8745]], "relaxed_in": "r²SCAN", "starting_structure": "a calculated one from the Alexandria database"}, "values": {"unscreened_plasma_energy_of_free_electrons_eV": 4.74, "least_unscreened_plasma_energy_over_polarisations_eV": 3.08, "polarisation_of_plasmon_and_onset": "across c", "lowest_plasmon_eV": 16.17, "interband_onset_eV": null, "reflectance_percent": {"450 nm": 45, "550 nm": 60, "633 nm": 65, "650 nm": 66}, "permittivity_at_633_nm": {"ε1": -10, "ε2": 13}, "interband_ε2": {"0.5 eV": 68, "0.75 eV": 51, "1 eV": 33, "1.25 eV": 25, "1.5 eV": 19, "2 eV": 12, "3 eV": 6.9, "5 eV": 6.5}, "plasmonic_quality_−ε1/ε2_at_633_nm": 0.79, "colour_CIELAB": {"L*": 82, "a*": 0, "b*": 13, "C*": 13}, "sunlight_absorbed_by_an_opaque_piece_percent": 35, "daylight_through_a_10_nm_film_percent": 39, "width_of_hyperbolic_range_eV": 0.0, "absorption_of_a_small_sphere_in_water_um2_per_um3": {"400 to 700 nm": 30, "700 to 1350 nm": 5.2}, "mean_interband_ε2_from_800_to_2500_nm": 37}, "ground_state": {"method": "r²SCAN", "program": "dft", "energy_above_hull_meV_per_atom": 21, "magnetic_order": "none"}, "notes_on_the_results": {"notes": ["The free electrons' plasma energy is 4.74 eV (5.4 across c and 3.1 along c). The plasmon is given for light polarised across c, where the crystal conducts best. That polarisation's ε₁ first rises through zero at 2.74 eV, but with an ε₂ of 8.1 that is too damped to count as a plasmon. The lowest zero that is sharp, or has little loss, is the plasmon at 16.17 eV. By axis, the lowest plasmons are: none under 8 eV (a zero at 2.74 eV is too damped) across c and 3.26 eV along c.", "Up to 8 eV, the mean ε₂ of the transitions between bands has a local peak of 7.0 at 5.9 eV. For light polarised across c, the ε₂ of the transitions between bands is already over 1 at 0.3 eV, the lowest energy that is looked at, so no onset is given. A clear window, in which it stays under 1 just above the plasmon, is looked for only where the plasmon lies under 5 eV.", "At 633 nm, by axis, ε is −7.8 + 12i across c and −15 + 15i along c. Depending on the polarisation, it reflects 62% across c and 72% along c, a contrast of 11 points by the unrounded values.", "Between 0.5 and 5 eV, a small sphere of it in water absorbs with its most prominent peak at 3.04 eV, where its cross-section for each volume is 51 μm² per μm³ and ε is −2.2 + 3.4i for the polarisation that absorbs most. The sphere's plasmon needs ε₁ near −3.5 and a small ε₂.", "From 6.01 eV to 7.69 eV, ε₁ is negative for one polarisation and positive for another, and that is the widest of several such stretches. But to count as hyperbolic it has to be larger in size than ε₂ in both, and no such range is 0.05 eV wide. Within that stretch it comes nearest at 6.51 eV, where ε is 0.90 + 6.2i across c and −0.92 + 6.2i along c."]}, "run_times": {"this_property": ["r²SCAN single point with independent-particle optics (10 atoms, 294 k-points, 79 empty bands): 30 min on 4 vCPUs (AMD EPYC)."]}}